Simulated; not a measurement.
{"formula": "YZrMn17", "space_group": "P1", "property": "magnetic ground state among collinear orders", "method": {"name": "r²SCAN", "program": "dft", "known_error": "On metals of V to Ni other than oxides and halides in our tests, it told rightly whether a magnet has a net moment or is an antiferromagnet in 82 of 96, made strong magnets' net moments 14% too large on average, and gave moments to 13 of 22 that have no magnetic order. Its competing phases and elements may have used any of our builds. Put on one zero, their energies agreed within 0.13 meV per atom in nine of ten, but about one magnetic run in fifty ended in another state."}, "notes": ["The moments are spins alone, and a site's is that within a sphere whose radius is about 0.4 of its atom's shortest bond.", "A label such as Mn9 counts that element's sites, in the structure's order.", "Plain r²SCAN's moments in the antiferromagnetic metals that we tested were about right where the measured ones are large, but 1 to 2 μB too high where those are about 2 μB or less. Plain r²SCAN also gives moments, small or large, to many metals that have no magnetic order.", "r²SCAN's large moments on Mn made several metals' volumes over 5% too large in our tests."], "caution": "Some of these results are doubtful; see the notes after them.", "values": {"magnetic_order": "antiferromagnetic", "kind_of_order_is_decided_in_this_method": true, "net_moment_μB_per_formula_unit": 0.0, "site_moments_μB": {"Y": [0.05, -0.05], "Zr": [0.07, -0.07], "Mn9": [3.58, -3.58], "Mn4": [3.77, -3.77], "Mn16": [3.68, -3.68], "Mn17": [3.68, -3.68], "Mn10": [3.65, -3.65], "Mn5": [3.21, -3.21], "Mn6": [3.17, -3.17], "Mn15": [3.33, -3.33], "Mn14": [3.52, -3.52], "Mn13": [3.54, -3.54], "Mn3": [3.45, -3.45], "Mn11": [3.55, -3.55], "Mn2": [3.48, -3.48], "Mn7": [3.57, -3.57], "Mn1": [3.53, -3.53], "Mn8": [3.61, -3.61], "Mn12": [3.66, -3.66]}, "list_of_orders": [{"order": "the ground state's order (spins opposed in 2/3 of the Mn–Mn pairs at 2.52 Å, 5/7 at 2.57 Å, half at 2.60 Å, half at 2.62 Å, 5/6 at 2.64 Å and 7/9 at 2.68 Å)", "energy_meV_per_magnetic_atom": -57}, {"order": "spins opposed in all of the Mn–Mn pairs at 2.52 Å, all at 2.57 Å, half at 2.60 Å, half at 2.62 Å, half at 2.64 Å and 1/3 at 2.68 Å", "energy_meV_per_magnetic_atom": -38}, {"order": "spins opposed in all of the Mn–Mn pairs at 2.52 Å, 2/7 at 2.57 Å, 2/3 at 2.60 Å, 2/3 at 2.62 Å, all at 2.64 Å and 2/3 at 2.68 Å", "energy_meV_per_magnetic_atom": -28}, {"order": "spins opposed in 2/3 of the Mn–Mn pairs at 2.52 Å, 6/7 at 2.57 Å, 1/3 at 2.60 Å, 1/3 at 2.62 Å, 2/3 at 2.64 Å and 4/9 at 2.68 Å", "energy_meV_per_magnetic_atom": -22}, {"order": "spins opposed in all of the Mn–Mn pairs at 2.52 Å, 6/7 at 2.57 Å, none at 2.60 Å, none at 2.62 Å, all at 2.64 Å and none at 2.68 Å", "energy_meV_per_magnetic_atom": 0}]}, "structure": {"cell": {"a": 6.702, "b": 6.771, "c": 6.794, "alpha": 82.1, "beta": 82.6, "gamma": 83.23}, "sites": [["Y", "1a", 0, 0, 0], ["Zr", "1a", 0.6759, 0.6584, 0.6818], ["Mn", "1a", 0.0489, 0.6455, 0.3342], ["Mn", "1a", 0.0595, 0.3493, 0.6256], ["Mn", "1a", 0.1926, 0.6948, 0.687], ["Mn", "1a", 0.2428, 0.2339, 0.2562], ["Mn", "1a", 0.328, 0.3402, 0.8558], ["Mn", "1a", 0.3363, 0.8449, 0.3399], ["Mn", "1a", 0.352, 0.6275, 0.0408], ["Mn", "1a", 0.3584, 0.0403, 0.6408], ["Mn", "1a", 0.4305, 0.4479, 0.4439], ["Mn", "1a", 0.494, 0.9774, 0.9983], ["Mn", "1a", 0.64, 0.0414, 0.3484], ["Mn", "1a", 0.6405, 0.3316, 0.0496], ["Mn", "1a", 0.6773, 0.213, 0.6888], ["Mn", "1a", 0.6888, 0.6798, 0.2171], ["Mn", "1a", 0.8444, 0.3375, 0.3495], ["Mn", "1a", 0.9775, 0.9814, 0.5206], ["Mn", "1a", 0.9859, 0.4944, 0.9924]], "relaxed_in": "r²SCAN", "starting_structure": "a calculated one from the Alexandria database"}, "ground_state": {"method": "r²SCAN", "program": "dft", "energy_above_hull_meV_per_atom": 54}, "notes_on_the_results": {"notes": ["By their coarse meshes of k-points, the list's energies can be several meV off.", "The crystal's relaxation began in space group R3m with 19 atoms in the primitive cell, and didn't keep that symmetry.", "Spins are opposed in all of the Mn1–Mn6 pairs at 2.49 Å and in all of the Mn5–Mn7 pairs at 2.49 Å.", "This is the lowest state found from 83 collinear starts. The list's distances and energies, per Mn, are from rougher runs with fewer k-points, on the structure relaxed from parallel spins. With the two compared states relaxed and with the full k-points, this state lies 91 meV per Mn below the state that parallel spins led to. Some spins of a parallel start turned over by themselves, so there is no relaxed parallel state to compare with. The list leaves out further states, from −17.7 up.", "By our own fit to the orders' energies, the couplings compete. So a non-collinear order, which this search leaves out, is likely to be lower."]}}